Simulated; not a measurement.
{"formula": "Zr3Ir2CuZnGa2", "space_group": "Amm2", "property": "optical response and colour of a metal", "method": {"name": "r²SCAN", "program": "dft", "known_error": "In our tests on 21 metals, its reflectance near 633 nm missed the measured one by 4 percentage points in the median, but by 19 to 28 in copper, TiN and AuAl₂, and in an earlier test by 38 in VN."}, "notes": ["The spectrum is that of independent particles, without local fields or spin–orbit coupling. The free electrons' damping isn't calculated, but taken as 0.1 eV. The transitions between bands are smeared by 0.1 eV, and their lifetimes, which would smooth peaks and dips, are left out.", "A reflectance is a flat surface's at normal incidence, and the colour is that of its mirror reflection in daylight. They and ε are means over polarisations. The film is free-standing and has that mean ε, and the sunlight is AM1.5G. The sphere is far smaller than the wavelength, and a value for a range is a mean over photon energy.", "The lowest plasmon is taken as the first energy at which ε₁ rises through zero with an ε₂ under 2, or under 5 if that zero is sharp. The strongest peak of energy loss can lie far higher. Over 8 eV ε₁ often grazes zero, so the plasmon can be many eV wide, and another zero could have counted. Its energy hasn't been tested against measurement."], "structure": {"cell": {"a": 3.317, "b": 12.576, "c": 7.245}, "sites": [["Zr", "2a", 0, 0, 0], ["Zr", "4d", 0, 0.1971, 0.3958], ["Ir", "4e", 0.5, 0.1678, 0.0957], ["Cu", "2a", 0, 0, 0.5991], ["Zn", "2b", 0.5, 0, 0.3349], ["Ga", "4e", 0.5, 0.1309, 0.7274]], "relaxed_in": "r²SCAN", "starting_structure": "a calculated one from the Open Quantum Materials Database"}, "values": {"unscreened_plasma_energy_of_free_electrons_eV": 3.15, "least_unscreened_plasma_energy_over_polarisations_eV": 1.64, "polarisation_of_plasmon_and_onset": "along a", "lowest_plasmon_eV": 15.72, "interband_onset_eV": null, "reflectance_percent": {"450 nm": 52, "550 nm": 52, "633 nm": 56, "650 nm": 57}, "permittivity_at_633_nm": {"ε1": 0.92, "ε2": 24}, "interband_ε2": {"0.5 eV": 39, "0.75 eV": 33, "1 eV": 30, "1.25 eV": 39, "1.5 eV": 36, "2 eV": 23, "3 eV": 17, "5 eV": 12}, "colour_CIELAB": {"L*": 78, "a*": 2, "b*": 1, "C*": 2}, "sunlight_absorbed_by_an_opaque_piece_percent": 43, "daylight_through_a_10_nm_film_percent": 21, "width_of_hyperbolic_range_eV": 0.15, "absorption_of_a_small_sphere_in_water_um2_per_um3": {"400 to 700 nm": 12, "700 to 1350 nm": 3.7}, "mean_interband_ε2_from_800_to_2500_nm": 35}, "ground_state": {"method": "r²SCAN", "program": "dft", "energy_above_hull_meV_per_atom": 5, "magnetic_order": "none"}, "notes_on_the_results": {"notes": ["The free electrons' plasma energy is 3.15 eV (4.9 along a, 1.6 along b and 1.8 along c). The plasmon is given for light polarised along a, where the crystal conducts best. That polarisation's ε₁ first rises through zero at 1.07 eV, but with an ε₂ of 28 that is too damped to count as a plasmon. The lowest zero that is sharp, or has little loss, is the plasmon at 15.72 eV.", "Up to 8 eV, the mean ε₂ of the transitions between bands has a local peak of 40 at 1.3 eV. For light polarised along a, the ε₂ of the transitions between bands is already over 1 at 0.3 eV, the lowest energy that is looked at, so no onset is given. A clear window, in which it stays under 1 just above the plasmon, is looked for only where the plasmon lies under 5 eV.", "At 633 nm, depending on the polarisation, it reflects 56% along a, 58% along b and 55% along c, a contrast of 2 points by the unrounded values.", "The absorption of a small sphere of it in water has no strong, clear peak between 0.5 and 5 eV, but rises to 46 μm² per μm³ by 5 eV. The sphere's plasmon needs ε₁ near −3.5 and a small ε₂.", "From 0.39 eV to 0.54 eV the crystal is hyperbolic: ε₁ is negative for one polarisation and positive for another, and in both larger in size than ε₂. The loss matters least at 0.47 eV, where ε is −97 + 75i along a, 45 + 37i along b and 29 + 34i along c. Its lower end is set by the positive ε₁, and just beyond it ε is 35 + 36i along b. Its upper end is set by the positive ε₁, and just beyond it ε is 45 + 45i along b."]}, "run_times": {"this_property": ["r²SCAN single point with independent-particle optics (9 atoms, 396 k-points, 198-point k-mesh for the optics, 137 bands, k·p interpolation between the k-points): 2.1 min on 4 vCPUs (AMD EPYC)."]}}